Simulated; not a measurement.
{"formula": "Hf3Rh2CuAl3", "space_group": "P-62m", "property": "electric field gradients and quadrupole couplings", "method": {"name": "r²SCAN", "program": "dft", "known_error": "In our tests on 74 crystals, 83 quadrupole couplings of various elements lay typically 10% from the measured ones, and within 25% four times in five, though small ones can be far off."}, "notes": ["The gradients are for atoms at rest. Vzz is the tensor's principal value of largest size. A coupling is the size of eQVzz/h, for the isotope's tabulated quadrupole moment Q (Stone, IAEA, INDC(NDS)-0833, 2021).", "Spin–orbit coupling is left out, which can move the gradients at and beside Hf. In our tests it moved some heavy elements' by next to nothing, and Bi's in Bi₂Se₃ by over half."], "caution": "Some of these results are doubtful; see the notes after them.", "values": {"sites": {"Hf": {"Vzz_1e21_V_per_m2": 16.4, "asymmetry": 0.05, "isotope": "177Hf", "quadrupole_coupling_size_MHz": 1340, "highest_NQR_line_MHz": 287}, "Rh": {"Vzz_1e21_V_per_m2": 15.5, "asymmetry": 0.0}, "Cu": {"Vzz_1e21_V_per_m2": 4.24, "asymmetry": 0.0, "Vzz_axis": "along c", "isotope": "63Cu", "quadrupole_coupling_size_MHz": 22.5, "highest_NQR_line_MHz": 11.3}, "Al": {"Vzz_1e21_V_per_m2": 1.63, "asymmetry": 0.94, "isotope": "27Al", "quadrupole_coupling_size_MHz": 5.77, "highest_NQR_line_MHz": 1.54}}}, "structure": {"cell": {"a": 7.179, "c": 3.339}, "sites": [["Hf", "3f", 0.4009, 0, 0], ["Rh", "2d", "1/3", "2/3", 0.5], ["Cu", "1a", 0, 0, 0], ["Al", "3g", 0.7438, 0, 0.5]], "relaxed_in": "r²SCAN", "starting_structure": "a calculated one from the Open Quantum Materials Database"}, "ground_state": {"method": "r²SCAN", "program": "dft", "energy_above_hull_meV_per_atom": 4, "magnetic_order": "none"}, "notes_on_the_results": {"notes": ["By Löwdin's projections, Cu's d orbitals hold 9.66 electrons, and dxy + dx²−y² − (dxz + dyz)/2 − dz² is −0.02, with z along the axis of Vzz. These counts move charge from anions to cations, so they compare only between sites with like neighbours, and to about 0.03 electron. A positive imbalance makes Vzz more positive, but uneven p orbitals, which aren't counted, often outweigh it.", "At Hf, Rh and Al, a coarser mesh of k-points may change the gradient by up to a quarter, or by 0.04 × 10²¹ V/m² where it is small.", "Where the asymmetry is near 1, Vzz's sign and axis say little."]}, "run_times": {"this_property": ["r²SCAN single point with electric field gradients (9 atoms, 3,456 k-points): 26 s on 16 vCPUs (AMD EPYC).", "r²SCAN single point with electric field gradients (9 atoms, 1,539 k-points): 56 s on 4 vCPUs (AMD EPYC).", "r²SCAN single point (9 atoms, 735 k-points): 41 s on 4 vCPUs (AMD EPYC).", "Together these used 13 vCPU-minutes."]}}